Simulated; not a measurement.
{"formula": "Y5RuPt2", "space_group": "Pbam", "property": "orbital make-up of the electronic states", "method": {"name": "r²SCAN, with Löwdin's projections of the states", "program": "our DFT code", "known_error": "In our tests on 61 crystals, our DFT code and VASP agreed within 0.05 eV on a centre and 1 point on a share nine times in ten, but another choice of orbitals often changes a share by 10 to 60% of itself, and typically moves a centre by 0.1 eV, or by 0.3 for an early metal's d and 0.7 for a metal's p."}, "notes": ["Our DFT code projects the states on free atoms' orbitals, made orthogonal by Löwdin's method, and our own script averages over energy, so counts and shares are approximate.", "A shell's centre is the mean energy of the middle 80% of its filled states, over all its element's atoms, and its marks are the means around their 10% and 90% points. Its count includes its share of the bonds, so a formally empty shell has one too.", "Energies are from the Fermi level, and states are counted down to −12 eV, or −17 for Y 4d. A shell may have gaps between its marks, so its centre is a mean and needn't be a level. Weight in a distant band can pull a mark far out, and the centre too.", "Densities of states are of both spins, and are converged to about 5%, except beside narrow peaks and in dips. Those at the Fermi level are averaged over about 0.1 eV, so beside a steep edge they take in its tail.", "The rest of the states lies in shells that aren't named, such as most elements' outer s, or in no orbital, as between the atoms. Most metals' empty p shells aren't projected on, so their neighbours' counts and shares take in part of that weight.", "The d shell of Y is wide enough to take in part of the neighbours' states, so its weight in the filled states and at the Fermi level can be too high.", "These states are calculated without spin–orbit coupling, which would split Pt 5d."], "structure": {"cell": {"a": 7.72, "b": 11.953, "c": 4.232}, "sites": [["Y", "2a", 0, 0, 0], ["Y", "4g", 0.1629, 0.3004, 0], ["Y", "4h", 0.1749, 0.5903, 0.5], ["Ru", "2c", 0, 0.5, 0], ["Pt", "4h", 0.04, 0.8282, 0.5]], "relaxed_in": "r²SCAN", "starting_structure": "a calculated one from the Alexandria database"}, "values": {"filled_shells": {"Y 4d": {"electrons_per_atom": 2.0, "centre_eV": -2.17, "lower_mark_eV": -4.1, "upper_mark_eV": -0.3}, "Ru 4d": {"electrons_per_atom": 7.6, "centre_eV": -2.09, "lower_mark_eV": -2.7, "upper_mark_eV": -1.5}, "Pt 5d": {"electrons_per_atom": 9.0, "centre_eV": -3.51, "lower_mark_eV": -4.0, "upper_mark_eV": -2.8}}, "states_at_the_fermi_level_per_eV_per_atom": 0.58, "mean_states_per_eV_per_atom_in_ranges_from_the_fermi_level": {"−1.5 to 0 eV": 0.54, "−0.3 to 0 eV": 0.66, "0 to 0.3 eV": 0.69, "0 to 1.5 eV": 0.95}, "shares_at_the_fermi_level_percent": {"Y 4d": 70, "Pt 5d": 5, "Ru 4d": 2, "the rest": 23}, "states_at_the_fermi_level_per_eV_per_atom_of_its_element": {"Y 4d": 0.65, "Ru 4d": 0.11, "Pt 5d": 0.11}}, "ground_state": {"method": "r²SCAN", "program": "our DFT code", "energy_above_hull_meV_per_atom": 13, "magnetic_order": "none"}, "notes_on_the_results": {"notes": ["Within 1.5 eV of the Fermi level the density of states, per eV and atom and averaged over about 0.1 eV, is highest (1.16) at +0.70 eV. Within 1.5 eV of the Fermi level it is lowest (0.23) at −0.70 eV."]}, "run_times": {"this_property": ["Our DFT code, r²SCAN single point with density of states (16 atoms, 135 k-points, 864-point k-mesh for the density of states): 53 s on 16 vCPUs (Intel Xeon)."]}}